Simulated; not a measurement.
{"material": "amorphous Sb₂₀Ge₅Se₅₈S₁₇", "family": "selector and phase-change alloys", "design": {"base": "Se", "second": "Sb", "second_percent": 20, "third": "Ge", "third_percent": 5, "fourth": "S", "fourth_percent": 17}, "nominal_atomic_percent": {"Ge": 5.0, "S": 17.0, "Sb": 20.0, "Se": 58.0}, "method": "One cell of this glass. A learned potential (a NEP) made a melt of about 100 atoms at 1400 K. The DFT code then cooled it on r²SCAN+rVV10's own forces, from 1200 to 300 K at 14 K/ps under 0.3 GPa, at Γ, with large-core PAW datasets, a cutoff of 300 eV, a smearing of 0.15 eV, steps of 7 fs and a loose convergence of the electrons. It then relaxed the atoms and the volume at 0 K, with its usual datasets. One cell's values scatter about the glass's. The load was chosen to bring six trial glasses near their measured densities when a learned potential cooled them. So fast a quench leaves more disorder than a real glass has, and the composition may really crystallise or unmix. The DFT code calculated the cells in r²SCAN+rVV10 at Γ, without spin. A cell counts as relaxed if no force is over 0.15 eV/Å. A learned potential proposes how the ions follow a strain or a field, and directions in which it slides are pinned. That can leave one cell's modulus a fifth too high. The moduli are Voigt's averages, an upper bound. Neighbours are counted within 0.4 Å of the sum of their covalent radii but not across four-membered rings, and their means are over the atoms. The mean bond length averages each kind of bond's median. The formation energy is from the elements' crystals, in the same build and at the same cutoff but on their own k-meshes, with no correction. The electrons' responses are plain r²SCAN's. ε∞ and the Born charges are by perturbation theory, on a shifted 2×2×2 mesh. The spectrum is the DFT code's, of independent electrons on a 2×2×2 mesh, with the empty bands raised by HSE06's shift. Tauc's line is fitted where α is 100,000 to 400,000 per cm. The index is at 1550 nm, from that spectrum alone. The index leaves out the defects' absorption, below the Tauc gap or under 0.25 eV in r²SCAN. From that cut up to the foot of the range of Tauc's fit, or to 0.2 eV above the cut if that is higher, ε₂ is capped by a curve of Tauc's form, (1 − cut/E)², which is scaled to meet the spectrum there, so that ε₂ falls to zero with no step. That shape is a choice. The cut, and the share of ε₂ that the cap keeps, are the whole glass's. A nearly gapless cell's index can be a fifth from the others'.", "check_against_measurements": "None of these values has been checked against measurements.", "atoms_in_the_cell": {"Ge": 5, "S": 17, "Sb": 20, "Se": 58}, "density_g_per_cm3": 4.362, "youngs_modulus_gpa": null, "mean_coordination": 2.36, "mean_bond_length_angstrom": 2.465, "formation_energy_ev_per_atom": -0.095, "static_dielectric_constant": 15.549, "refractive_index": 2.761, "tauc_gap_ev": 1.688, "bulk_modulus_gpa": null, "shear_modulus_gpa": null, "electronic_dielectric_constant": 7.839, "hse06_gap_between_levels_at_gamma_ev": 1.721, "failures": [], "structure_relaxed_by_dft": {"cubic_cell_side_angstrom": 14.449, "positions_angstrom": {"Ge": [[6.066, 5.469, 2.5], [0.355, 7.427, 13.011], [2.46, 14.425, 5.032], [4.177, 12.487, 7.258], [0.352, 4.004, 12.701]], "S": [[3.332, 0.744, 1.487], [2.448, 1.953, 6.15], [10.065, 12.371, 12.729], [1.057, 5.589, 14.108], [13.591, 7.706, 7.607], [0.987, 12.071, 2.785], [9.951, 1.547, 7.774], [9.884, 5.99, 11.128], [13.029, 5.07, 1.966], [9.991, 2.314, 5.896], [8.07, 2.343, 5.175], [11.785, 13.948, 1.847], [14.013, 8.648, 3.015], [5.084, 3.515, 3.018], [10.075, 9.219, 7.257], [12.868, 4.302, 11.626], [2.15, 12.715, 6.424]], "Sb": [[11.109, 5.09, 13.157], [4.027, 7.108, 9.428], [6.058, 11.929, 10.534], [10.024, 12.184, 2.012], [7.11, 9.113, 12.762], [9.996, 12.679, 10.168], [12.268, 13.903, 12.672], [1.682, 13.066, 12.873], [8.273, 8.156, 4.024], [0.378, 5.463, 9.396], [5.298, 4.574, 6.664], [14.196, 10.646, 4.426], [8.439, 1.279, 13.173], [9.999, 1.08, 2.517], [3.728, 9.749, 1.597], [11.675, 8.528, 8.981], [11.761, 8.753, 2.102], [11.056, 9.927, 12.834], [13.589, 1.506, 8.121], [3.584, 3.217, 1.083]], "Se": [[9.18, 8.654, 14.228], [0.878, 7.682, 10.742], [13.207, 11.713, 11.355], [4.615, 10.127, 7.224], [1.817, 1.532, 8.198], [13.325, 13.387, 7.658], [7.819, 3.932, 9.629], [9.049, 13.602, 4.031], [12.274, 5.59, 5.469], [3.241, 10.02, 13.459], [2.413, 5.857, 7.828], [5.098, 10.311, 4.9], [13.389, 2.051, 5.611], [0.529, 14.083, 3.618], [8.276, 5.133, 1.775], [0.265, 1.968, 13.93], [4.781, 14.261, 0.126], [11.432, 4.734, 3.439], [10.772, 10.383, 3.885], [6.832, 11.36, 1.46], [4.648, 14.235, 4.081], [0.99, 12.056, 10.577], [1.829, 3.819, 10.905], [4.633, 5.197, 11.17], [6.488, 11.601, 13.527], [5.679, 13.965, 6.21], [9.251, 7.335, 6.356], [3.822, 0.012, 12.427], [7.621, 5.14, 13.825], [6.511, 3.088, 13.635], [7.649, 13.833, 9.9], [14.206, 4.247, 5.739], [3.001, 7.276, 1.862], [1.58, 9.189, 5.594], [10.573, 2.379, 14.0], [8.058, 0.134, 1.037], [11.599, 13.42, 6.032], [0.959, 9.547, 13.937], [3.956, 13.072, 9.534], [1.865, 3.677, 3.009], [7.515, 4.497, 5.192], [6.012, 6.772, 7.809], [6.898, 5.733, 11.085], [14.209, 3.162, 2.1], [0.597, 9.431, 7.679], [6.811, 9.972, 8.967], [7.397, 10.547, 4.762], [0.323, 0.66, 11.858], [6.0, 2.966, 8.647], [9.694, 13.781, 7.372], [11.016, 6.009, 9.237], [6.222, 9.059, 1.376], [11.083, 0.556, 10.663], [8.595, 9.685, 10.651], [4.786, 6.332, 0.613], [12.523, 7.496, 13.584], [5.884, 6.983, 4.331], [12.301, 10.769, 0.516]]}}, "notes_on_the_results": {"why_null": "Values of youngs_modulus_gpa, bulk_modulus_gpa and shear_modulus_gpa that aren't known to be sound are left out."}, "run_times": ["melt and quench on a learned NEP in LAMMPS, and an anneal on PET-MAD-S 1.6, of which only 4 hot melts are used here, 6 runs (100 atoms): 952 to 996 s each on 4 vCPUs (Intel Xeon).", "r²SCAN+rVV10 dynamics in the DFT code, for one of a quench's four stages, 16 runs (100 atoms): 246 to 432 s each on one H100.", "r²SCAN+rVV10 relaxation, 4 runs (100 atoms): 270 to 1,082 s each on 8 vCPUs (Intel Xeon).", "r²SCAN optical spectrum and HSE06 levels in the DFT code, 4 runs (100 atoms): 169 to 264 s each on 16 vCPUs (AMD EPYC, Intel Xeon).", "r²SCAN+rVV10 elastic constants in the DFT code, with the ions' moves proposed by the learned potential PET-MAD-S 1.6, 4 runs (100 atoms): 230 to 481 s each on 16 vCPUs (AMD EPYC, Intel Xeon).", "r²SCAN response to a field in the DFT code, 4 runs (100 atoms): 21 to 36 s each on one H100.", "r²SCAN+rVV10 force constants in the DFT code, along moves proposed by the learned potential PET-MAD-S 1.6, 4 runs (100 atoms): 128 to 441 s each on 16 vCPUs (AMD EPYC, Intel Xeon)."]}